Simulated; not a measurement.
{"formula": "NbCo5", "space_group": "Cmmm", "property": "optical response and colour of a metal", "method": {"name": "r²SCAN", "program": "dft", "known_error": "In our tests on 21 metals, its reflectance near 633 nm missed the measured one by 4 percentage points in the median, but by 19 to 28 in copper, TiN and AuAl₂, and in an earlier test by 38 in VN."}, "notes": ["The spectrum is that of independent particles, without local fields or spin–orbit coupling. The free electrons' damping isn't calculated, but taken as 0.1 eV. The transitions between bands are smeared by 0.1 eV, and their lifetimes, which would smooth peaks and dips, are left out.", "A reflectance is a flat surface's at normal incidence, and the colour is that of its mirror reflection in daylight. They and ε are means over polarisations. The film is free-standing and has that mean ε, and the sunlight is AM1.5G. The sphere is far smaller than the wavelength, and a value for a range is a mean over photon energy.", "These are the figures of the magnetic order that is given, and can change much with that order. The plasma energy and colour can be far off if the moments are false.", "The lowest plasmon is taken as the first energy at which ε₁ rises through zero with an ε₂ under 2, or under 5 if that zero is sharp. The strongest peak of energy loss can lie far higher. Over 8 eV ε₁ often grazes zero, so the plasmon can be many eV wide, and another zero could have counted. Its energy hasn't been tested against measurement.", "The remaining notes are on the crystal's structure and ground state.", "r²SCAN puts the magnetic metals Cr, Fe and Co too low in energy beside many of their compounds, so one that has been made can seem unstable, most of all where that element is among its competing phases.", "r²SCAN can give a metal moments that are too large, or that the real one lacks, and can choose the wrong order."], "values": {"unscreened_plasma_energy_of_free_electrons_eV": 3.87, "least_unscreened_plasma_energy_over_polarisations_eV": 2.88, "polarisation_of_plasmon_and_onset": "along c", "lowest_plasmon_eV": 13.51, "interband_onset_eV": null, "reflectance_percent": {"450 nm": 63, "550 nm": 63, "633 nm": 62, "650 nm": 62}, "permittivity_at_633_nm": {"ε1": 5.1, "ε2": 38}, "interband_ε2": {"0.5 eV": 51, "0.75 eV": 47, "1 eV": 51, "1.25 eV": 46, "1.5 eV": 39, "2 eV": 38, "3 eV": 27, "5 eV": 7.9}, "colour_CIELAB": {"L*": 83, "a*": 1, "b*": -1, "C*": 1}, "sunlight_absorbed_by_an_opaque_piece_percent": 37, "daylight_through_a_10_nm_film_percent": 11, "width_of_hyperbolic_range_eV": 0.0, "absorption_of_a_small_sphere_in_water_um2_per_um3": {"400 to 700 nm": 7.9, "700 to 1350 nm": 3.0}, "mean_interband_ε2_from_800_to_2500_nm": 47}, "structure": {"cell": {"a": 3.564, "b": 11.013, "c": 3.577}, "sites": [["Nb", "2a", 0, 0, 0], ["Co", "2c", 0.5, 0, 0.5], ["Co", "4i", 0, 0.3244, 0], ["Co", "4j", 0, 0.1749, 0.5]], "relaxed_in": "r²SCAN", "starting_structure": "a calculated one from the Alexandria database"}, "ground_state": {"method": "r²SCAN", "program": "dft", "energy_above_hull_meV_per_atom": 77, "magnetic_order": "ferromagnetic"}, "notes_on_the_results": {"notes": ["The free electrons' plasma energy is 3.87 eV (4.1 along a, 2.9 along b and 4.5 along c). The plasmon is given for light polarised along c, where the crystal conducts best. That polarisation's ε₁ first rises through zero at 0.67 eV, but with an ε₂ of 48 that is too damped to count as a plasmon. The lowest zero that is sharp, or has little loss, is the plasmon at 13.51 eV.", "For light polarised along c, the ε₂ of the transitions between bands is already over 1 at 0.3 eV, the lowest energy that is looked at, so no onset is given. A clear window, in which it stays under 1 just above the plasmon, is looked for only where the plasmon lies under 5 eV.", "The absorption of a small sphere of it in water has no strong, clear peak between 0.5 and 5 eV, but rises to 60 μm² per μm³ by 5 eV. The sphere's plasmon needs ε₁ near −3.5 and a small ε₂.", "From 2.17 eV to 2.62 eV, ε₁ is negative for one polarisation and positive for another, and that is the widest of several such stretches. But to count as hyperbolic it has to be larger in size than ε₂ in both, and no such range is 0.05 eV wide. Within that stretch it comes nearest at 2.44 eV, where ε is −4.2 + 30i along a, 3.4 + 32i along b and −0.67 + 33i along c."]}, "run_times": {"this_property": ["r²SCAN single point with independent-particle optics (6 atoms, 1,344 k-points, 672-point k-mesh for the optics, 107 bands, k·p interpolation between the k-points, spin-polarised): 4.0 min on 4 vCPUs (Intel Xeon)."]}}